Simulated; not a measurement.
{"formula": "GeO2", "space_group": "P4_2/mnm", "property": "the elastic constants, and the bulk, shear and Young's moduli", "method": {"name": "small strains, starting from the crystal as relaxed in LDA", "program": "our DFT code", "run_in": "LDA", "as_run": ["Our DFT code strained the relaxed crystal, in LDA."], "in_general": "The cell is strained slightly along each independent direction, its atoms are relaxed, and the elastic constants are read from the stresses, in the ground state's own method and magnetic order. The moduli are Hill's means for a dense polycrystal at 0 K. They say how a perfect crystal gives at first, and nothing of when it yields or breaks. Our DFT code, VASP or ABINIT gives the forces and stresses, and our own scripts fit the constants to them. Outside our DFT code they also relax the atoms, and they correct VASP's stress for its cutoff."}, "notes": ["Our DFT code strained the relaxed crystal, in LDA."], "structure": {"cell": {"a": 4.379, "c": 2.865}, "sites": [["Ge", "2a", 0, 0, 0], ["O", "4f", 0.3058, 0.3058, 0]], "relaxed_in": "LDA", "starting_structure": "a measured one from the Crystallography Open Database"}, "values": {"bulk_modulus_in_GPa": 252, "shear_modulus_in_GPa": 141, "Young's_modulus_in_GPa": 357}, "notes_on_the_results": {"notes": ["Elastic constants in GPa (atoms relaxed under strains of about 1%, x along a and y in the plane of a and b): C₁₁ = 320, C₁₂ = 197, C₁₃ = 180, C₃₃ = 569, C₄₄ = 152, C₆₆ = 262.", "A polycrystal, by Hill's mean: bulk modulus 252 GPa, shear modulus 141 GPa, Young's modulus 357 GPa, Poisson's ratio 0.26."]}, "run_times": {"this_calculation": ["Our DFT code, LDA relaxation in a fixed cell for the elastic constants, 5 runs (6 atoms, 320 k-points): from 2 s (2 steps) to 6 s (3 steps) on 4 vCPUs, summing to 23 s."]}}